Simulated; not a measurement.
{"material": "amorphous Y₀.₇Ca₀.₃O₁.₃₅ on GaN", "family": "amorphous insulators on GaN and silicon carbide", "design": {"channel": "GaN", "host": "Y", "guest": "Ca", "share": 0.3, "nitrogen": 0}, "what": "one cell of amorphous Y₀.₇Ca₀.₃O₁.₃₅", "formula": "Ca13Y30O58", "method": "Quenched from the melt with the learned potential PET-MAD, which also gave the vibrations, and relaxed with its cell in r²SCAN (our DFT code). The gap with vibrations is from one snapshot, so its difference from the gap at rest is noisy. A gap is at Γ. It passes over one filled level for every 20 anions, and up to as many empty ones that are spread over fewer than ten atoms. The optical permittivity is from r²SCAN in VASP.", "check_against_measurements": {"summary": "Barriers for holes were compared with 18 photoemission values from three groups, mostly of simple oxides on GaN. A change of insulator within one group's values was 0.63 eV off, against 1.03 eV for predicting no change, but among the metal oxides alone it was hardly better than predicting no change. Barriers for electrons failed the same check (1.6 eV off, no better than no change), and oxynitrides, the interface's own dipole and the other properties are unchecked.", "properties": {"barrier for holes": {"bar": "missed, with an error in a change of 0.63 eV, where 0.5 was allowed and predicting no change gives 1.03", "least_change_taken_as_resolved": "0.65 eV"}}, "failed": {"barrier for electrons": "an error in a change of 1.63 eV, against a bar of 0.50 and 1.60 for predicting no change"}}, "known_limit": "Against 12 measured cases on GaN and SiC, ten of this method's conduction edges were within about 0.8 eV, as often high as low. MgO's was about 3 eV too low, and that of an oxide of Al and Ti 1.5 eV too high. So a change in the barrier for electrons between insulators was no better than predicting none.", "caveats": ["By our own rule, a cell is partly crystallised if its cations' strongest Bragg peak is over half a perfect crystal's. Glassy ones have 0.15 to 0.4 of it, and some lie between.", "The hybrid's gaps of these glasses can miss those of real films by about 2 eV either way. Silica's is 9.9 eV against a measured 8.9 (Afanas'ev and Stesmans, 2000), and MgO's barriers on GaN are 2.3 eV for holes and 0.1 for electrons, against a measured 1.2 and 2.8 (Supardan and colleagues, 2019)."], "quench_ps": 14.1, "partly_crystallised": false, "density_g_cm3": 4.343, "optical_permittivity_zz": 3.625, "gap_ev": {"r2scan": 3.698, "hse06": 4.675, "dielectric_dependent_pbe0": 5.631, "dielectric_dependent_pbe0_with_vibrations": 5.487}, "cations": {"Ca": {"anions_around": 5.154, "median_bond_angstrom": 2.343}, "Y": {"anions_around": 6.1, "median_bond_angstrom": 2.291}}, "largest_force_left_ev_angstrom": 0.032, "structure_from_learned_potential": {"lattice_angstrom": [[11.66, 0.0, 0.0], [0.0, 11.66, 0.0], [0.0, 0.0, 11.66]], "sites_fractional": [["O", 0.5132, 0.9484, 0.8412], ["O", 0.7399, 0.6867, 0.9554], ["Y", 0.5448, 0.3144, 0.6008], ["O", 0.9163, 0.4925, 0.215], ["Y", 0.7981, 0.2407, 0.4995], ["Y", 0.1174, 0.9138, 0.7755], ["O", 0.4245, 0.25, 0.971], ["Y", 0.6402, 0.0628, 0.7442], ["O", 0.8861, 0.2742, 0.326], ["O", 0.5138, 0.6996, 0.5312], ["Ca", 0.0183, 0.1864, 0.1585], ["O", 0.7051, 0.9505, 0.0615], ["Y", 0.6315, 0.8373, 0.9356], ["Y", 0.8344, 0.6063, 0.0911], ["O", 0.2146, 0.763, 0.8467], ["Ca", 0.2951, 0.3149, 0.1111], ["Ca", 0.1186, 0.1938, 0.8882], ["Y", 0.6069, 0.5742, 0.4217], ["O", 0.6291, 0.198, 0.4358], ["Y", 0.8623, 0.0174, 0.9521], ["O", 0.52, 0.7415, 0.0633], ["Y", 0.0079, 0.4153, 0.3557], ["Y", 0.849, 0.2668, 0.8047], ["Ca", 0.6115, 0.3005, 0.9833], ["O", 0.7564, 0.6495, 0.7304], ["O", 0.967, 0.0006, 0.1263], ["O", 0.9592, 0.2751, 0.9832], ["O", 0.9934, 0.8743, 0.9234], ["O", 0.764, 0.4273, 0.7999], ["O", 0.4929, 0.4817, 0.976], ["Y", 0.8871, 0.7377, 0.8329], ["O", 0.378, 0.1536, 0.2381], ["O", 0.3861, 0.9621, 0.0504], ["Ca", 0.0429, 0.4321, 0.0644], ["O", 0.9892, 0.8026, 0.683], ["O", 0.9416, 0.3226, 0.6284], ["O", 0.627, 0.23, 0.1648], ["O", 0.0218, 0.5555, 0.7128], ["O", 0.3939, 0.2259, 0.4911], ["O", 0.7035, 0.6485, 0.2469], ["Y", 0.6968, 0.8352, 0.2092], ["Y", 0.5481, 0.5621, 0.1388], ["Ca", 0.5413, 0.0604, 0.1367], ["Ca", 0.1871, 0.8881, 0.4273], ["O", 0.443, 0.6318, 0.2797], ["O", 0.7518, 0.681, 0.5059], ["O", 0.7114, 0.2178, 0.6664], ["Y", 0.4066, 0.6001, 0.6452], ["O", 0.2595, 0.5164, 0.7297], ["Y", 0.2367, 0.2469, 0.376], ["Y", 0.2521, 0.0335, 0.1713], ["O", 0.7704, 0.8981, 0.822], ["O", 0.7038, 0.4253, 0.5219], ["O", 0.9743, 0.0934, 0.797], ["O", 0.8817, 0.0699, 0.4947], ["O", 0.6669, 0.9431, 0.6008], ["O", 0.1401, 0.0755, 0.3242], ["O", 0.4523, 0.476, 0.5017], ["Y", 0.7532, 0.3589, 0.2146], ["Ca", 0.9465, 0.9899, 0.3285], ["O", 0.7284, 0.1511, 0.8969], ["O", 0.6031, 0.4359, 0.2851], ["O", 0.5032, 0.4493, 0.7341], ["Ca", 0.4052, 0.8049, 0.2049], ["O", 0.2403, 0.0484, 0.8157], ["O", 0.1866, 0.1577, 0.0587], ["Y", 0.3627, 0.3945, 0.8536], ["O", 0.2108, 0.4475, 0.968], ["Ca", 0.0239, 0.1165, 0.6054], ["Y", 0.3208, 0.5377, 0.3855], ["O", 0.1707, 0.4351, 0.455], ["Y", 0.3936, 0.0831, 0.8999], ["O", 0.1192, 0.3383, 0.2244], ["O", 0.5452, 0.9242, 0.2714], ["Y", 0.0744, 0.6759, 0.5662], ["Y", 0.2977, 0.138, 0.6394], ["O", 0.1754, 0.9816, 0.5991], ["O", 0.9941, 0.625, 0.9812], ["Y", 0.6356, 0.7656, 0.6437], ["O", 0.7119, 0.4613, 0.0612], ["Y", 0.8708, 0.6968, 0.3633], ["O", 0.4728, 0.1652, 0.7262], ["O", 0.9564, 0.5619, 0.4701], ["O", 0.3502, 0.384, 0.2824], ["O", 0.7828, 0.886, 0.3623], ["O", 0.5163, 0.6993, 0.7861], ["Y", 0.1327, 0.3899, 0.6355], ["Ca", 0.631, 0.0031, 0.4267], ["Y", 0.8336, 0.5105, 0.6293], ["Ca", 0.8576, 0.8919, 0.5606], ["O", 0.2491, 0.6842, 0.5069], ["Ca", 0.3872, 0.7991, 0.9107], ["Y", 0.044, 0.828, 0.0965], ["O", 0.8979, 0.7624, 0.1823], ["O", 0.1594, 0.2251, 0.5436], ["O", 0.008, 0.812, 0.4351], ["Y", 0.1429, 0.5916, 0.8578], ["Y", 0.5023, 0.2762, 0.3196], ["O", 0.2042, 0.8478, 0.2074], ["Y", 0.6331, 0.548, 0.8535], ["O", 0.235, 0.2806, 0.7555]]}, "structure_after_r2scan": {"lattice_angstrom": [[11.619, 0.207, 0.103], [0.207, 11.592, -0.077], [0.103, -0.077, 11.691]], "sites_fractional": [["O", 0.5124, 0.9486, 0.8358], ["O", 0.7406, 0.6897, 0.9556], ["Y", 0.5464, 0.3136, 0.599], ["O", 0.915, 0.4994, 0.223], ["Y", 0.8017, 0.2413, 0.4984], ["Y", 0.1133, 0.9131, 0.7733], ["O", 0.4292, 0.246, 0.9734], ["Y", 0.6407, 0.0646, 0.7476], ["O", 0.8904, 0.2724, 0.3237], ["O", 0.507, 0.7016, 0.5348], ["Ca", 0.0221, 0.1847, 0.1615], ["O", 0.7023, 0.9549, 0.0623], ["Y", 0.6269, 0.8416, 0.9404], ["Y", 0.8324, 0.6075, 0.0917], ["O", 0.2116, 0.7592, 0.8459], ["Ca", 0.2973, 0.3147, 0.1117], ["Ca", 0.1168, 0.1902, 0.8886], ["Y", 0.6062, 0.5782, 0.4214], ["O", 0.6343, 0.2029, 0.4343], ["Y", 0.8598, 0.0177, 0.9544], ["O", 0.5135, 0.7333, 0.0548], ["Y", 0.008, 0.4131, 0.3571], ["Y", 0.8484, 0.2653, 0.8022], ["Ca", 0.6127, 0.3021, 0.9854], ["O", 0.7504, 0.6534, 0.7299], ["O", 0.9673, 0.0006, 0.125], ["O", 0.9588, 0.275, 0.9872], ["O", 0.9897, 0.8707, 0.9217], ["O", 0.7631, 0.4291, 0.7995], ["O", 0.4936, 0.4759, 0.9753], ["Y", 0.8848, 0.7366, 0.8302], ["O", 0.3773, 0.1555, 0.2397], ["O", 0.3938, 0.9614, 0.0505], ["Ca", 0.0445, 0.4317, 0.0656], ["O", 0.9861, 0.8051, 0.6806], ["O", 0.9425, 0.3217, 0.628], ["O", 0.6276, 0.2323, 0.1665], ["O", 0.0164, 0.5588, 0.7184], ["O", 0.3983, 0.2218, 0.4905], ["O", 0.7005, 0.6551, 0.2453], ["Y", 0.7047, 0.8423, 0.2118], ["Y", 0.5463, 0.5601, 0.1389], ["Ca", 0.5393, 0.0657, 0.1374], ["Ca", 0.1923, 0.8709, 0.4322], ["O", 0.4412, 0.6345, 0.2828], ["O", 0.7463, 0.6873, 0.503], ["O", 0.7139, 0.2161, 0.6659], ["Y", 0.4044, 0.599, 0.6482], ["O", 0.2581, 0.5104, 0.7267], ["Y", 0.2412, 0.2461, 0.3756], ["Y", 0.2542, 0.0326, 0.1728], ["O", 0.766, 0.9013, 0.8239], ["O", 0.7064, 0.4272, 0.522], ["O", 0.9773, 0.0901, 0.7953], ["O", 0.8885, 0.0694, 0.4953], ["O", 0.6616, 0.9466, 0.5999], ["O", 0.1367, 0.087, 0.3168], ["O", 0.454, 0.474, 0.4999], ["Y", 0.7563, 0.3565, 0.2133], ["Ca", 0.9531, 0.9869, 0.3286], ["O", 0.729, 0.1545, 0.8966], ["O", 0.6059, 0.4385, 0.286], ["O", 0.5038, 0.4506, 0.7335], ["Ca", 0.4101, 0.8063, 0.2023], ["O", 0.2412, 0.0398, 0.8129], ["O", 0.1954, 0.154, 0.0535], ["Y", 0.3662, 0.3866, 0.8506], ["O", 0.2124, 0.4443, 0.9666], ["Ca", 0.0292, 0.1147, 0.6029], ["Y", 0.3208, 0.5389, 0.3876], ["O", 0.1707, 0.436, 0.4568], ["Y", 0.3882, 0.0822, 0.9026], ["O", 0.1218, 0.3401, 0.2225], ["O", 0.5449, 0.928, 0.2718], ["Y", 0.07, 0.6715, 0.5677], ["Y", 0.302, 0.1331, 0.6387], ["O", 0.1797, 0.9766, 0.5957], ["O", 0.9964, 0.625, 0.9862], ["Y", 0.6272, 0.7701, 0.6449], ["O", 0.7136, 0.4623, 0.0644], ["Y", 0.8707, 0.6928, 0.3624], ["O", 0.4713, 0.1721, 0.7283], ["O", 0.9534, 0.5599, 0.4743], ["O", 0.3515, 0.3873, 0.2802], ["O", 0.7844, 0.8932, 0.3639], ["O", 0.5085, 0.6982, 0.7849], ["Y", 0.1329, 0.3871, 0.6367], ["Ca", 0.6256, 0.0084, 0.428], ["Y", 0.8314, 0.5104, 0.6304], ["Ca", 0.8531, 0.8936, 0.5582], ["O", 0.2454, 0.6857, 0.5076], ["Ca", 0.3831, 0.8, 0.9068], ["Y", 0.0445, 0.8241, 0.0924], ["O", 0.8985, 0.7638, 0.183], ["O", 0.1646, 0.2227, 0.544], ["O", 0.0091, 0.8052, 0.4335], ["Y", 0.143, 0.5891, 0.859], ["Y", 0.5051, 0.2814, 0.3204], ["O", 0.2044, 0.8476, 0.2035], ["Y", 0.6283, 0.552, 0.8542], ["O", 0.2331, 0.2754, 0.7581]]}, "run_times": ["r²SCAN and HSE06 on the channel's crystal in our DFT code (4 atoms): 11 s on 16 vCPUs (Intel Xeon).", "melt, quench and vibrations of the glass with PET-MAD, 6 runs (101 atoms): 851 to 2,012 s each on 4 vCPUs (AMD EPYC, Intel Xeon).", "r²SCAN relaxation of the glass in our DFT code, 6 runs (101 atoms): 153 to 250 s each on 16 vCPUs (AMD EPYC, Intel Xeon).", "levels of the glass in our DFT code, once with HSE06 and twice with dielectric-dependent PBE0, 6 runs (101 atoms): 224 to 438 s each on 16 vCPUs (AMD EPYC, Intel Xeon).", "melt and quench of the insulator on the channel with PET-MAD, 10 runs (285 atoms): 1,092 to 7,835 s each on 16 vCPUs (AMD EPYC, Intel Xeon).", "r²SCAN relaxation of the stack in our DFT code, 10 runs (375 atoms): 367 to 908 s each on 16 vCPUs (AMD EPYC, Intel Xeon)."]}